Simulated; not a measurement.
{"formula": "Hg2ZnTe3", "space_group": "Cc", "property": "point defect", "of": {"defect": "F on Te's site", "site": ["Te", "4a", 0.1163, 0.4261, 0.3588]}, "method": {"name": "HSE06 supercell at one k-point, with the atoms held where r²SCAN+rVV10 left them after a search in PBEsol, and corrected for its size", "program": "VASP 6.6.1, with our DFT code for the band gap and the permittivities, and pydefect 0.10.1 for the correction", "known_error": "Twenty donors' levels were 0.13 eV from measured ones on average, but the eight deeper than 0.1 eV were 0.3 off and the worst 1.2."}, "notes": ["A shallow level's depth isn't the hybrid's own, since the model takes its mass and permittivity from the study in r²SCAN.", "The remaining notes are on the crystal's structure and ground state.", "With spin–orbit coupling a gap in r²SCAN+rVV10 is usually too narrow, so it needn't be nearer the real one than the gap without."], "caution": "Some of these results are doubtful; see the notes after them.", "structure": {"cell": {"a": 7.79, "b": 13.539, "c": 7.785, "beta": 109.25}, "sites": [["Hg", "4a", 0, 0.0847, 0], ["Hg", "4a", 0.0037, 0.2551, 0.4996], ["Zn", "4a", 0.0009, 0.42, 0.9984], ["Te", "4a", 0.1163, 0.4261, 0.3588], ["Te", "4a", 0.1212, 0.2603, 0.8824], ["Te", "4a", 0.1428, 0.0846, 0.3833]], "relaxed_in": "r²SCAN+rVV10", "starting_structure": "a calculated one from the Alexandria database"}, "values": {"host_band_gap_eV": 0.66, "stable_charges": [1, 0], "transition_levels": [{"charges": "+1/0", "above_valence_band_eV": 0.66, "below_conduction_band_eV": 0.0, "kind": "shallow donor"}]}, "ground_state": {"method": "r²SCAN+rVV10", "program": "our DFT code", "energy_above_hull_meV_per_atom": 5, "magnetic_order": "none"}, "notes_on_the_results": {"notes": ["Charges from +1 to −1 were calculated, in a supercell of 48 atoms whose images lie 11.9 Å apart. There, at one mean-value k-point, away from Γ, VASP relaxed 14 defect structures with PBEsol, and then, with r²SCAN+rVV10, the best at each charge that the defect held. A relaxation stops, often at its first step in the second functional, once it is predicted to gain under 4 meV more in the first or 8 meV in the second, and that gain is counted. One that runs out of steps may have up to 50 meV left. The size correction (after Kumagai and Oba) uses a static permittivity of 16.3 to 16.6 by axis, from our DFT code's perturbation theory with r²SCAN. That functional gives this crystal a direct gap of only 0.23 eV, so the permittivity is a rough one, from a coarse k-mesh that avoids the points of high symmetry. Of three sites it is on the one that is lowest at a charge of +1, by 0.10 and 0.11 eV in PBEsol. Its other charges were started only there, and on another site its levels may differ.", "VASP then ran HSE06 on two of the defect's structures and on the perfect cell, with the atoms held. Those are the states that were stable in r²SCAN or might become so, and the hybrid hasn't tested any other charge. The valence-band top is the perfect cell's highest level, moved by r²SCAN's step from its k-point to the true top, and the gap of 0.7 eV is HSE06's by our DFT code. Spin–orbit coupling is left out, and may narrow that gap by up to a few tenths of an eV.", "As the Fermi level rises through the gap, the defect's charge goes from +1 to 0. (+1/0) is shallow: no deeper state of its electron was found, and a hydrogen-like model with a calculated band mass of 0.057 free-electron masses binds it by under 0.01 eV. No negative state was found to be stable in the gap (though the crossing (+1/−1) lies only 0.16 eV inside the conduction band).", "Counting from the valence-band top, the study from r²SCAN+rVV10's energies, in the same gap, has (+1/−1) at 0.57 eV.", "At a charge of +1, it has 2 Zn at 2.00 Å, where Te had 2 Zn at 2.65 Å and 2 Hg at 2.82 Å (of which 2 Hg are now 4.16 Å away), and lies 0.9 Å off the site, and 2 Hg atoms have moved 0.7 Å away from the defect's site.", "With so narrow a gap in r²SCAN the bands are far from parabolic, so the band mass is rough, and so is a shallow level's depth. Only the nearest neighbours are listed, so longer bonds may be left out.", "The remaining notes are on the crystal's structure and ground state.", "In r²SCAN+rVV10, a gap as narrow as this crystal's is often half the real one, or less."]}, "run_times": {"this_property": ["Our DFT code, r²SCAN single point, 2 runs (12 atoms): 32 s (3×3×3 k-mesh) and 72 s (108 k-points) on 4 vCPUs (Intel Xeon).", "Our DFT code, r²SCAN single point with band energies, 4 runs (12 atoms): from 21 s (60 k-points, bands at 4 k-points) to 75 s (4×4×4 k-mesh, bands at 94 k-points) on 4 vCPUs, summing to 2.6 min.", "Our DFT code, HSE06 single point (12 atoms, 36 k-points): 1.7 min on 16 vCPUs (AMD EPYC).", "Our DFT code, HSE06 single point with band energies (12 atoms, 36 k-points, bands at 5 k-points): 4.6 min on 16 vCPUs (Intel Xeon).", "Our DFT code, r²SCAN DFPT permittivity and Born charges with their ground state (12 atoms, 3×3×3 k-mesh): 14 min on 4 vCPUs (AMD EPYC 9R45).", "Our DFT code, r²SCAN DFPT Γ-point phonons with their ground state (12 atoms, 3×3×3 k-mesh): 3.7 min on one H100 GPU.", "pydefect, finite-size charge corrections, 15 runs: 2 to 4 s each on 4 vCPUs, summing to 42 s.", "Its runs, timed or not, include those on the perfect crystal, and the semilocal search for the defect's structures."]}}